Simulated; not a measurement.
{"formula": "Ca2ScZrAs4", "space_group": "P2/m", "property": "plasma frequency and Fermi velocity", "method": {"name": "r²SCAN", "program": "The DFT code and BoltzTraP2 26.3.1", "known_error": "In our tests on 28 metals, its plasma frequencies missed the measured ones by 13% in the median and were mostly too high, most of all in the magnets Fe and FeSn, at 1.7 and 2.6 times the measured."}, "notes": ["BoltzTraP2 interpolated the bands from 826 irreducible k-points. The sums over the Fermi surface are at 300 K, without spin–orbit coupling. The plasma frequency is Drude's, unscreened. All electrons are taken to have one mean free path λ, which isn't calculated. Correlations that make electrons heavier are left out."], "values": {"plasma_frequency_eV": 3.02, "rms_fermi_velocity_1e5_m_per_s": 5.3, "resistivity_times_mean_free_path_1e-16_ohm_m2": 30.3, "lowest_plasma_frequency_eV": 2.32, "highest_plasma_frequency_eV": 3.32, "resistivity_times_mean_free_path_along_best_axis_1e-16_ohm_m2": 24.9, "resistivity_times_mean_free_path_along_worst_axis_1e-16_ohm_m2": 52.7}, "structure": {"cell": {"a": 6.889, "b": 3.976, "c": 7.16, "beta": 108.66}, "sites": [["Ca", "1a", 0, 0, 0], ["Ca", "1e", 0.5, 0.5, 0], ["Sc", "1f", 0, 0.5, 0.5], ["Zr", "1g", 0.5, 0, 0.5], ["As", "2m", 0.2429, 0, 0.7238], ["As", "2n", 0.2596, 0.5, 0.2753]], "relaxed_in": "r²SCAN", "starting_structure": "a calculated one from the Alexandria database"}, "ground_state": {"method": "r²SCAN", "program": "dft", "energy_above_hull_meV_per_atom": 45, "magnetic_order": "none"}, "notes_on_the_results": {"notes": ["The plasma frequency is 3.32 eV along a, 3.30 along b and 2.32 normal to the ab plane, with a root mean square of 3.02. On their own k-mesh, these sums have 0.29 states per eV and atom at the Fermi level.", "The resistivity times λ is 24.9 × 10⁻¹⁶ Ω m² along b, 25.0 along a and 52.7 normal to the ab plane, with a harmonic mean of 30.3."]}, "run_times": {"this_property": ["r²SCAN single point with band energies, 5 runs (8 atoms, 240 k-points): from 11 s (bands at 113 k-points) to 19 s (bands at 826 k-points) on 16 vCPUs (AMD EPYC), summing to 82 s.", "BoltzTraP2, band interpolation and Boltzmann transport, 3 runs (8 atoms, 5 bands): from 4 s (113 irreducible k-points) to 7 s (826 irreducible k-points) on 4 vCPUs (AMD EPYC), summing to 15 s.", "Together these used 23 vCPU-minutes."]}}